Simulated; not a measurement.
{"material": "amorphous Al₆₄Zr₂₇Si₉ oxide", "family": "amorphous high-κ oxides", "design": {"base": "Al", "second": "Si", "second_percent": 9, "third": "Zr", "third_percent": 27, "fourth": null, "fourth_percent": 0, "nitrogen": 0}, "nominal_atomic_percent": {"Al": 23.88, "O": 62.69, "Si": 3.36, "Zr": 10.07}, "method": "One cell of this glass, which learned potentials quenched from the melt and DFT then relaxed. One cell's values scatter about the glass's. Springs kept the hot anions from pairing. So fast a quench leaves more disorder than a real glass has, and the composition may really crystallise or unmix. VASP then calculated the cells in r²SCAN+rVV10 at one k-point, without spin. A cell counts as relaxed if no force is over 0.15 eV/Å. A learned potential proposes how the ions follow a strain or a field, and directions in which it slides are pinned. That can leave one cell's modulus a fifth too high. The moduli are Voigt's averages, an upper bound. Neighbours are counted within 1.32 times the cation's usual distance to its three nearest anions, and their means are over the cations. The mean bond length averages each kind of bond's median. The formation energy is from the elements' crystals and molecules, whose runs had their own cutoff and k-meshes, with no correction. The electrons' responses are plain r²SCAN's. The spectrum is of independent electrons on a finer mesh, with the empty bands raised by HSE06's shift. Tauc's line is fitted where α is 30,000 to 200,000 per cm, and no gap is given where it ends well below the cells' lowest transitions. The index is at 633 nm, from ε∞ in a finite field, with that spectrum's dispersion.", "check_against_measurements": {"summary": "Against measurements on dense films and bulk glasses of oxides and oxynitrides, this method's mean error, and its root-mean-square error in a change, were: density 1% low and 5% (45 cases); Young's modulus 18% low and 21% (29 cases); index 1% high and 3% (34 cases); dielectric constant κ 3% low and 37% (76 cases); Tauc gap 13% low and 23% (31 cases, and 1 with no value). Over amorphous materials of all sorts, they were 1% high and 2% for 50 bond lengths, and 1% high and 13% for 53 coordination numbers. No formation energy or thermal conductivity was compared.", "properties": {"density": {"bar": "met", "least_change_taken_as_resolved": "12%"}, "Young's modulus": {"bar": "missed, with an error in a change of 21% (23% among films), against a bar of 11% and 64% for predicting no change", "least_change_taken_as_resolved": "26%"}, "refractive index": {"bar": "missed, with an error in a change of 4.1% among films, against a bar of 3.5% and 19% for predicting no change", "least_change_taken_as_resolved": "7%"}, "dielectric constant κ": {"bar": "missed, with an error in a change of 37% (45% among films), against a bar of 15% and 90% for predicting no change", "least_change_taken_as_resolved": "57%"}, "Tauc gap": {"bar": "missed, with an error in a change of 23%, against a bar of 9% and 39% for predicting no change", "least_change_taken_as_resolved": "26%"}, "mean bond length": {"bar": "missed, with an error in a change of 2.7% among films, against a bar of 2% and 22% for predicting no change", "least_change_taken_as_resolved": "4%"}, "mean coordination number": {"bar": "missed, with an error in a change of 13% (15% among films), against a bar of 10% and 69% for predicting no change", "least_change_taken_as_resolved": "17%"}}}, "atoms_in_the_cell": {"Al": 24, "O": 62, "Si": 3, "Zr": 10}, "density_g_per_cm3": 3.885, "youngs_modulus_gpa": 151.034, "mean_coordination": 5.27, "mean_bond_length_angstrom": 1.923, "formation_energy_ev_per_atom": -3.324, "static_dielectric_constant": 11.388, "refractive_index": 1.823, "tauc_gap_ev": 5.584, "bulk_modulus_gpa": 126.573, "shear_modulus_gpa": 58.04, "electronic_dielectric_constant": 3.252, "hse06_gap_between_levels_at_gamma_ev": 5.427, "failures": [], "structure_from_the_learned_potential": {"cubic_cell_side_angstrom": 10.405, "positions_angstrom": {"Al": [[7.086, 4.59, 10.144], [9.722, 9.808, 9.452], [6.713, 8.403, 3.063], [9.962, 6.528, 9.337], [5.951, 6.535, 5.708], [0.487, 5.432, 6.639], [10.35, 8.373, 7.337], [9.157, 2.174, 9.375], [8.538, 0.653, 6.624], [6.205, 2.026, 5.853], [1.575, 2.798, 8.148], [5.314, 3.045, 3.019], [9.337, 3.035, 1.757], [5.44, 9.856, 5.621], [2.212, 2.391, 2.795], [4.822, 6.041, 1.696], [2.988, 1.836, 5.523], [4.526, 7.889, 7.807], [1.353, 1.151, 0.488], [2.762, 6.461, 9.668], [8.463, 6.41, 4.74], [10.391, 1.279, 3.747], [8.037, 3.62, 4.44], [8.742, 5.687, 1.836]], "O": [[1.796, 4.075, 2.962], [6.184, 6.121, 0.5], [4.427, 5.678, 5.629], [1.142, 5.895, 9.988], [10.187, 4.54, 1.382], [9.679, 0.628, 5.266], [2.82, 6.372, 3.15], [0.827, 9.648, 8.307], [5.852, 3.262, 7.031], [5.485, 3.974, 9.59], [2.119, 1.275, 7.187], [7.902, 9.873, 2.752], [1.639, 1.626, 4.349], [6.078, 9.111, 1.052], [3.524, 9.384, 7.872], [4.931, 4.743, 2.878], [4.993, 7.578, 2.649], [3.615, 6.388, 8.153], [0.342, 10.015, 0.521], [0.885, 8.783, 5.809], [0.691, 7.346, 2.305], [0.153, 9.834, 3.464], [5.685, 2.165, 1.576], [9.359, 6.952, 0.57], [8.158, 2.699, 6.126], [9.258, 8.193, 8.819], [8.198, 5.81, 9.137], [3.131, 3.339, 8.793], [0.558, 2.157, 9.543], [1.517, 5.851, 5.281], [8.851, 5.179, 3.554], [0.493, 3.903, 7.418], [5.5, 9.634, 3.831], [6.496, 2.655, 4.206], [5.53, 0.8, 9.891], [6.16, 5.899, 7.435], [8.97, 9.155, 6.428], [8.634, 1.776, 0.637], [0.55, 6.77, 7.774], [3.012, 8.069, 10.195], [8.018, 3.392, 8.974], [2.82, 2.153, 1.14], [2.704, 0.55, 9.666], [3.419, 5.579, 0.682], [9.189, 5.733, 6.255], [7.81, 4.225, 1.315], [7.825, 7.375, 2.115], [3.057, 8.859, 4.199], [7.012, 7.454, 4.598], [3.079, 3.531, 6.137], [3.674, 9.857, 1.824], [4.548, 1.011, 5.753], [0.556, 1.814, 2.028], [7.099, 5.04, 5.253], [9.565, 7.835, 4.285], [8.334, 9.538, 0.217], [9.096, 2.541, 3.447], [3.764, 2.644, 3.776], [8.967, 0.725, 8.38], [6.856, 0.391, 6.185], [5.682, 8.295, 9.079], [5.243, 8.21, 6.254]], "Si": [[9.905, 9.355, 5.025], [2.286, 10.355, 8.167], [4.169, 8.979, 3.063]], "Zr": [[4.402, 4.511, 7.513], [7.72, 4.556, 7.259], [4.404, 2.42, 10.231], [3.213, 4.751, 4.351], [9.568, 8.767, 1.915], [7.011, 0.542, 1.189], [1.512, 7.591, 4.166], [4.329, 9.467, 10.308], [1.51, 5.575, 1.635], [7.314, 7.691, 10.205]]}}, "structure_relaxed_by_dft": {"cubic_cell_side_angstrom": 10.405, "positions_angstrom": {"Al": [[7.085, 4.592, 10.148], [9.726, 9.81, 9.456], [6.716, 8.415, 3.054], [9.964, 6.517, 9.335], [5.951, 6.542, 5.703], [0.482, 5.423, 6.634], [10.359, 8.369, 7.344], [9.166, 2.183, 9.368], [8.536, 0.635, 6.635], [6.215, 2.03, 5.854], [1.581, 2.802, 8.143], [5.306, 3.038, 3.02], [9.337, 3.032, 1.755], [5.434, 9.863, 5.627], [2.213, 2.384, 2.796], [4.826, 6.039, 1.695], [2.992, 1.844, 5.519], [4.532, 7.89, 7.806], [1.362, 1.154, 0.487], [2.757, 6.465, 9.668], [8.458, 6.412, 4.737], [10.388, 1.277, 3.75], [8.038, 3.626, 4.438], [8.752, 5.687, 1.835]], "O": [[1.806, 4.072, 2.962], [6.19, 6.121, 0.506], [4.427, 5.681, 5.626], [1.141, 5.888, 9.987], [10.194, 4.531, 1.379], [9.664, 0.622, 5.264], [2.819, 6.381, 3.146], [0.828, 9.65, 8.31], [5.847, 3.272, 7.019], [5.492, 3.975, 9.589], [2.124, 1.282, 7.19], [7.912, 9.882, 2.755], [1.634, 1.628, 4.357], [6.086, 9.109, 1.074], [3.523, 9.381, 7.854], [4.919, 4.733, 2.868], [4.992, 7.579, 2.643], [3.609, 6.397, 8.153], [0.344, 10.022, 0.525], [0.885, 8.778, 5.816], [0.673, 7.33, 2.31], [0.16, 9.829, 3.469], [5.684, 2.158, 1.577], [9.353, 6.941, 0.563], [8.156, 2.707, 6.125], [9.272, 8.192, 8.828], [8.194, 5.809, 9.125], [3.131, 3.349, 8.797], [0.567, 2.159, 9.542], [1.511, 5.844, 5.28], [8.848, 5.18, 3.551], [0.48, 3.898, 7.421], [5.504, 9.636, 3.835], [6.495, 2.665, 4.205], [5.536, 0.789, 9.895], [6.154, 5.912, 7.433], [8.971, 9.15, 6.444], [8.645, 1.778, 0.63], [0.544, 6.76, 7.771], [2.994, 8.077, 10.191], [8.02, 3.393, 8.973], [2.826, 2.155, 1.141], [2.708, 0.548, 9.666], [3.425, 5.585, 0.676], [9.188, 5.725, 6.245], [7.814, 4.222, 1.316], [7.836, 7.387, 2.111], [3.058, 8.857, 4.212], [7.01, 7.457, 4.586], [3.064, 3.538, 6.143], [3.669, 9.86, 1.831], [4.551, 1.018, 5.759], [0.561, 1.812, 2.033], [7.098, 5.051, 5.251], [9.558, 7.835, 4.29], [8.332, 9.545, 0.211], [9.098, 2.543, 3.449], [3.761, 2.638, 3.791], [8.974, 0.727, 8.382], [6.855, 0.39, 6.191], [5.673, 8.297, 9.09], [5.251, 8.214, 6.253]], "Si": [[9.901, 9.351, 5.029], [2.29, 10.357, 8.164], [4.168, 8.977, 3.071]], "Zr": [[4.397, 4.52, 7.511], [7.714, 4.558, 7.258], [4.41, 2.418, 10.228], [3.208, 4.755, 4.358], [9.575, 8.764, 1.91], [7.017, 0.544, 1.184], [1.511, 7.59, 4.167], [4.33, 9.462, 10.323], [1.515, 5.567, 1.633], [7.319, 7.692, 10.204]]}}, "run_times": ["melt and quench on the learned potential PET-MAD-S 1.6 (with VASP's single points, to correct its pressure), 6 runs (99 to 102 atoms): 3,055 to 7,072 s each on 4 vCPUs (AMD EPYC, Intel Xeon).", "r²SCAN+rVV10 relaxation in VASP, 6 runs (99 to 102 atoms): 198 to 632 s each on 16 vCPUs (AMD EPYC, Intel Xeon).", "r²SCAN response to a field in VASP, 4 runs (99 to 102 atoms): 612 to 1,615 s each on 16 vCPUs (AMD EPYC, Intel Xeon).", "r²SCAN+rVV10 force constants in VASP, 4 runs (99 to 102 atoms): 602 to 703 s each on 16 vCPUs (AMD EPYC).", "r²SCAN+rVV10 elastic constants in VASP, 6 runs (99 to 102 atoms): 716 to 1,384 s each on 16 vCPUs (AMD EPYC).", "HSE06 levels in VASP, 4 runs (99 to 102 atoms): 139 to 316 s each on 16 vCPUs (AMD EPYC).", "r²SCAN optical spectrum in VASP, 4 runs (99 to 102 atoms): 495 to 837 s each on 16 vCPUs (AMD EPYC)."]}